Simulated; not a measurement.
{"formula": "Tm2Cu(SO4)2(TeO3)2", "space_group": "P-1", "property": "band gap and magnetic moments under pressure", "method": {"name": "r²SCAN, from cells of slightly less and more volume with the shape and atoms relaxed, at 0 K", "program": "our DFT code", "known_error": "In our tests of r²SCAN on nine mostly stiff crystals without moments, the gap's dE/d ln V was on average 1.0 eV from the measured one and its dE/dP 7 meV per GPa, though a soft crystal's error per GPa can be many times that, and those tests say nothing of a magnet's slopes; none of those tests used our PAW files with 4f in the core."}, "notes": ["With 4f held in the core, the band edges are those of the other electrons, and the real crystal may have a 4f level between them.", "The slopes leave out spin–orbit coupling, which can change them.", "The remaining notes are on the crystal's structure and ground state.", "Tm is calculated as trivalent, with its 4f electrons held in the core, so their moment and levels are left out. Its PAW file is pslibrary's, regenerated with an added f projector that was set by agreement with VASP.", "Tm's empty 4f level may really lie below the conduction band, and narrow the gap.", "The ground state's values with spin–orbit coupling are our DFT code's without it, plus the changes that VASP finds in r²SCAN, since our DFT code can't add it with our PAW files that hold 4f electrons in the core.", "r²SCAN can choose the wrong magnetic order, or give one to a crystal that really has none."], "caution": "The crystal's structure or ground state is in some doubt; see the notes after the results.", "structure": {"cell": {"a": 5.127, "b": 7.77, "c": 8.042, "alpha": 62.46, "beta": 74, "gamma": 85.08}, "sites": [["Tm", "2i", 0.0657, 0.251, 0.5212], ["Cu", "1a", 0, 0, 0], ["Te", "2i", 0.4934, 0.7253, 0.1554], ["S", "2i", 0.2586, 0.7471, 0.7483], ["O", "2i", 0.1441, 0.7423, 0.9379], ["O", "2i", 0.1476, 0.585, 0.7354], ["O", "2i", 0.1763, 0.9237, 0.5915], ["O", "2i", 0.2491, 0.5575, 0.3911], ["O", "2i", 0.2513, 0.9273, 0.16], ["O", "2i", 0.2708, 0.1879, 0.7518], ["O", "2i", 0.4433, 0.2607, 0.2898]], "relaxed_in": "r²SCAN", "starting_structure": "a measured one from the Crystallography Open Database"}, "values": {"gap_slope_with_pressure_meV_per_GPa": 36.2, "gap_slope_with_log_volume_eV": -2.22, "least_direct_gap_slope_with_log_volume_eV": -2.11, "log_moment_slope_with_log_volume": -0.1, "hydrostatic_bulk_modulus_GPa": 61.3}, "ground_state": {"method": "r²SCAN", "program": "our DFT code", "energy_above_hull_meV_per_atom": 0, "band_gap_eV": 1.64, "band_gap_with_spin_orbit_eV": 1.63, "magnetic_order_without_4f_moments": "antiferromagnetic"}, "notes_on_the_results": {"notes": ["With 2% less and more volume (steps of 0.02 in ln V), and the shape and atoms relaxed, in the same magnetic order, the pressure changes by +1.34 and −1.12 GPa, which is a bulk modulus of 61.3 GPa. Each 1% of volume changes a by 0.27%, b by 0.29% and c by 0.35%, and the angles too.", "The r²SCAN gap changes by +46 meV when squeezed and by −43 meV when stretched, so dE/d ln V is −2.22 eV and dE/dP is 36.2 meV per GPa.", "The least direct gap changes by +44 meV when squeezed and by −41 meV when stretched, so its dE/d ln V is −2.11 eV and its dE/dP is 34.5 meV per GPa.", "The integral of the spin density's size, which is 0.05 μB per atom, changes by +0.19% when squeezed and by −0.21% when stretched, so d ln m/d ln V is −0.10.", "The remaining notes are on the crystal's structure and ground state.", "Without a U, the gap in r²SCAN of a compound with moments on an open d shell can be several times too narrow."]}, "run_times": {"this_property": ["Our DFT code, r²SCAN relaxation in a fixed cell, 9 runs (42 atoms, 80 k-points, spin-polarised): from 2.3 min (4 steps) to 5.1 min (7 steps) on 16 vCPUs (AMD EPYC), summing to 37 min.", "Our DFT code, r²SCAN single point with band energies, 3 runs (42 atoms, 80 k-points, bands at 53 k-points, spin-polarised): 80 s to 1.7 min each on 16 vCPUs (AMD EPYC), summing to 4.4 min.", "Together these used 11 vCPU-hours."]}}